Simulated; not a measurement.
{"formula": "YMgNi17", "space_group": "R3m", "property": "magnetic ground state among collinear orders", "method": {"name": "r²SCAN", "program": "dft", "known_error": "On metals of V to Ni other than oxides and halides in our tests, it told rightly whether a magnet has a net moment or is an antiferromagnet in 82 of 96, made strong magnets' net moments 14% too large on average, and gave moments to 13 of 22 that have no magnetic order. Its competing phases and elements may have used any of our builds. Put on one zero, their energies agreed within 0.13 meV per atom in nine of ten, but about one magnetic run in fifty ended in another state."}, "notes": ["The moments are spins alone, and a site's is that within a sphere whose radius is about 0.4 of its atom's shortest bond.", "A label such as Ni1 counts that element's sites, in the structure's order.", "Moments that are too large can reverse the polarisation's sign, as they do in iron.", "In our tests r²SCAN made most magnetic metals' net moments too large, a few by over half. A weak moment can be several times too large, and even a large one may not be real."], "caution": "Some of these results are doubtful; see the notes after them.", "structure": {"cell": {"a": 8.155, "c": 11.889}, "sites": [["Y", "3a", 0, 0, 0.0004], ["Mg", "3a", 0, 0, 0.3182], ["Ni", "3a", 0, 0, 0.5581], ["Ni", "3a", 0, 0, 0.756], ["Ni", "9b", 0.168, 0.832, 0.4925], ["Ni", "9b", 0.1691, 0.8309, 0.1453], ["Ni", "9b", 0.1693, 0.8307, 0.839], ["Ni", "18c", 0.04, 0.3717, 0.3255]], "relaxed_in": "r²SCAN", "starting_structure": "a calculated one from the Alexandria database"}, "values": {"magnetic_order": "ferromagnetic", "kind_of_order_is_decided_in_this_method": true, "net_moment_μB_per_formula_unit": 9.68, "magnetisation_T": 0.49, "site_moments_μB": {"Y": -0.1, "Ni1": 0.69, "Ni2": 0.64, "Ni3": 0.65, "Ni4": 0.64, "Ni5": 0.62, "Ni6": 0.68}, "spin_polarisation_at_fermi_level_percent": -67, "list_of_orders": [{"order": "parallel spins", "energy_meV_per_magnetic_atom": 0}, {"order": "no moments", "energy_meV_per_magnetic_atom": 61}]}, "ground_state": {"method": "r²SCAN", "program": "dft", "energy_above_hull_meV_per_atom": 56}, "notes_on_the_results": {"notes": ["By their coarse meshes of k-points, the list's energies can be several meV off.", "The polarisation is averaged over about 0.1 eV, and is negative since it favours the minority spin.", "This is the lowest state found from 13 collinear starts. The list's distances and energies, per Ni, are from rougher runs with fewer k-points, on the structure relaxed from parallel spins. With the two compared states relaxed and with the full k-points, the best other state lies 60 meV per Ni higher."]}}